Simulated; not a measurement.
{"formula": "K(NH3)2Cl", "space_group": "C2/c", "property": "relaxed structure and formation energy", "method": {"name": "r²SCAN+rVV10", "program": "dft", "known_error": "On layered crystals in our tests, it missed measured formation enthalpies by 0.08 eV per atom and volumes by 1.9% on average. Its competing phases and elements may have used any of our builds. Put on one zero, their energies agreed within 0.13 meV per atom in nine of ten, but about one magnetic run in fifty ended in another state."}, "notes": ["The hull is built from a list of measured and predicted phases of these elements, in the same method. Most of those were relaxed by a learned potential and then loosely by DFT, which in a few left the potential's cell as it was.", "The formation energy leaves out zero-point energy, which matters with so much hydrogen, and in our tests those of compounds rich in N–H bonds lay 0.06 to 0.19 eV per atom below their measured enthalpies.", "A label such as H1 counts that element's sites, in the structure's order.", "The formation energy is relative to bcc K, N₂ molecules, H₂ molecules and Cl₂ molecules.", "Our list of phases has no other structure of this formula, so none was compared.", "The gap in r²SCAN+rVV10 is typically 20 to 30% too narrow, by our tests."], "structure": {"cell": {"a": 6.285, "b": 12.637, "c": 6.304, "beta": 116.12}, "sites": [["K", "4e", 0, 0.2191, 0.25], ["N", "8f", 0.2234, 0.0855, 0.667], ["H", "8f", 0.0486, 0.0727, 0.6179], ["H", "8f", 0.2035, 0.4864, 0.3353], ["H", "8f", 0.2064, 0.3936, 0.1585], ["Cl", "4e", 0, 0.6645, 0.25]], "relaxed_in": "r²SCAN+rVV10", "before_relaxation": {"source": "a calculated one from the Alexandria database", "space_group": "C2/c", "cell": {"a": 6.431, "b": 13.069, "c": 6.717, "beta": 118.2}, "sites": [["K", "4e", 0, 0.2131, 0.25], ["N", "8f", 0.2199, 0.0957, 0.6718], ["H", "8f", 0.0445, 0.0824, 0.618], ["H", "8f", 0.2071, 0.4735, 0.3349], ["H", "8f", 0.2086, 0.388, 0.1582], ["Cl", "4e", 0, 0.6458, 0.25]]}}, "values": {"formation_energy_eV_per_atom": -0.723, "energy_above_hull_meV_per_atom": 27, "cohesive_energy_eV_per_atom": 3.31, "band_gap_eV": 5.08, "gap_is_direct": false, "least_direct_gap_eV": 5.12, "density_g_per_cm3": 1.6, "volume_Å3_per_atom": 11.24, "magnetic_order": "none", "dimensions_of_bonding": 2, "is_polar": false, "nearest_neighbours_Å": {"N–H": 1.02, "H–Cl": 2.43, "K–N": 2.91}, "neighbours": {"K": "4 N (2 at 2.91 and 2 at 2.93 Å), 4 Cl (2 at 3.22 and 2 at 3.48 Å) and 2 K at 3.42 Å", "N": "3 H at 1.02 Å and 2 K at 2.91 and 2.93 Å (K–N–K 72°)", "H1": "1 N at 1.02 Å, facing 1 N at 2.61 Å (N–H···N 134°)", "H2": "1 N at 1.02 Å, facing 1 Cl at 2.53 Å (N–H···Cl 168°)", "H3": "1 N at 1.02 Å, facing 1 Cl at 2.43 Å (N–H···Cl 173°)", "Cl": "2 H at 2.43 Å (bonded to other atoms) and 4 K (2 at 3.22 and 2 at 3.48 Å)"}, "lowest_mixture_of_other_formulas": [{"formula": "NH3", "space_group": "P2_13", "share_of_atoms": 0.8, "formation_energy_eV_per_atom": -0.365, "structure_is_from": "the Materials Project"}, {"formula": "KCl", "space_group": "Fm-3m", "share_of_atoms": 0.2, "formation_energy_eV_per_atom": -2.288, "structure_is_from": "the Materials Project"}], "energy_above_that_mixture_meV_per_atom": 27}, "notes_on_the_results": {"notes": ["DFT reaches this structure both by itself and after a learned potential has taken the relaxation's first steps. No distortion of lower symmetry was looked for, except any that an order of spins or orbitals brings, so the crystal may be unstable against one.", "The strongest bonds, judged by their lengths, form layers, and the shortest contact between those is H–H at 2.27 Å. Between atoms other than H it is N–N at 3.43 Å.", "No moments survive from a start with parallel spins.", "The band gap is indirect, from a point near k = (0.5, 0, −0.14) to Γ. The least direct gap lies at Γ. Here k is in the reciprocal axes of the conventional cell."]}, "run_times": {"relaxation_and_ground_state": ["The learned potential PET-MAD, first guess at the structure, which DFT may not use (20 atoms): 21 s on 4 vCPUs (AMD EPYC).", "r²SCAN+rVV10 single point, 2 runs (20 atoms, spin-polarised): 6 s (40 k-points) and 7 s (48 k-points) on 16 vCPUs (Intel Xeon).", "r²SCAN+rVV10 relaxation, 4 runs (20 atoms): from 6 s (36 k-points, 2 steps) to 18 s (40 k-points, 10 steps) on 16 vCPUs (Intel Xeon), summing to 47 s.", "r²SCAN+rVV10 single point with band energies, 2 runs (20 atoms, 48 k-points): 7 s (bands at 40 k-points) and 8 s (bands at 98 k-points) on 16 vCPUs (Intel Xeon).", "r²SCAN+rVV10 single point with band energies (20 atoms, 48 k-points, bands at 10 k-points): 11 s on 4 vCPUs (Intel Xeon).", "Together these used 22 vCPU-minutes."]}}